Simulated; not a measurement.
{"formula": "Sr2Cu3AgSn4", "space_group": "P-4m2", "property": "Bader charges", "method": {"name": "r²SCAN, with Bader's analysis of the density", "program": "our DFT code", "known_error": "In our tests on over 100 crystals, our DFT code's and VASP's mean charges of an element differed by 0.01 e in the median, and by about 0.3 e at most, in perchlorates, where our DFT code's match a calculation with all the electrons."}, "notes": ["Sites are numbered by element in the order of the structure's list, and are given only where an element's atoms differ by 0.05 e or more.", "A Bader charge is not an oxidation state: in a salt it's usually smaller, and in an alloy it also counts how the atoms share the space.", "Our own script averages the atoms' charges, and gives any maximum of the density on a bond between two like atoms of a non-metal or metalloid to those atoms.", "Electrons between the atoms, as in an electride, count as an atom's unless the density has a maximum there.", "The values leave out spin–orbit coupling."], "structure": {"cell": {"a": 4.573, "c": 10.933}, "sites": [["Sr", "2g", 0, 0.5, 0.2452], ["Cu", "1a", 0, 0, 0], ["Cu", "2g", 0, 0.5, 0.6293], ["Ag", "1b", 0.5, 0.5, 0], ["Sn", "1c", 0.5, 0.5, 0.5], ["Sn", "1d", 0, 0, 0.5], ["Sn", "2g", 0, 0.5, 0.8661]], "relaxed_in": "r²SCAN", "starting_structure": "a calculated one from the Alexandria database"}, "values": {"mean_charges_e": {"Sr": 1.4, "Cu": -0.41, "Ag": -0.52, "Sn": -0.26}, "charges_of_unlike_sites_e": {"Cu1": -0.29, "Cu2": -0.47, "Sn1": -0.19, "Sn2": -0.19, "Sn3": -0.33}, "mean_basin_volumes_Å3": {"Sr": 19.7, "Cu": 18.8, "Ag": 22.8, "Sn": 27.5}}, "ground_state": {"method": "r²SCAN", "program": "our DFT code", "energy_above_hull_meV_per_atom": 28, "magnetic_order": "none"}, "run_times": {"this_property": ["Our DFT code, r²SCAN single point with Bader charges (10 atoms, 384 k-points): 46 s on 4 vCPUs (AMD EPYC)."]}}